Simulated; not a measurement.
{"series": "Core levels after a step on bare Pt(111): MCl₄ dissociates at its bond to Cl", "what_changes": "the central atom M", "about": "These values are gathered from the members' own records, and the series may have further members that aren't given here. A pair of members is compared in the methods that have both. The methods disagree on it if two put it in opposite orders, each by more than any stated margin, and it's otherwise too close to tell if one is within that margin. Signs are counted likewise. A percentage is null where the mean size is within the margin. Agreement between methods doesn't show that they're right.", "quantities": [{"quantity": "Cl 2p3/2 binding energy from the Fermi level, in eV", "methods_and_checks": ["Plane-wave PAW DFT in VASP 6.6.1, as the difference of total energies with and without a core hole, corrected on a surface for the hole's periodic images. Each functional takes the same structure, which r²SCAN+rVV10 in our DFT code relaxed, mostly from a learned potential's proposal. Each element's binding energies are tied to one measured line, so the functionals' agreement on their size shows little, and it's their changes between members that test them. The runs have a frozen core, and on our test molecules r²SCAN's 2p shifts of Al, Si, P and S were on average 6 to 7% larger than all-electron PySCF's, by up to 0.6 eV, and some metals' were off by as large a share or more. A small shift whose initial- and final-state parts nearly cancel can be off by a larger one. A member with unlike atoms of an element gives the sort that its note names. Unless the quantity names an element, that atom can be of another element from one member to the next, as the one that binds comes first. Outside metals each face has its own zero, its vacuum level, so a change of binding energy between faces includes that of their potentials, and spectra wouldn't show it as it stands. Members can differ in their site and coverage, and their own records have the known errors."], "members": [{"member": "Hf", "note": "2p3/2 of Cl, bonded to 3 Pt of the surface; its own record has a doubt; its sort is unchecked against measurements", "r²SCAN": 198.45, "RPBE": 198.55, "PBEsol": 198.61}, {"member": "Si", "note": "2p3/2 of Cl, bonded to 3 Pt of the surface; its own record has a doubt; its sort is unchecked against measurements", "r²SCAN": 198.42, "RPBE": 198.51, "PBEsol": 198.57}, {"member": "Ti", "note": "2p3/2 of Cl, bonded to 3 Pt of the surface; its own record has a doubt; its sort is unchecked against measurements", "r²SCAN": 198.41, "RPBE": 198.5, "PBEsol": 198.56}], "agreement": {"margin": 0.1, "all methods": {"on_each_member's_sign": {"agree": 3, "disagree": 0}, "on_each_pair's_order": {"agree": 0, "disagree": 0, "too_close_to_tell": 3}}, "RPBE against r²SCAN": {"on_each_member's_sign": {"agree": 3, "disagree": 0}, "on_each_pair's_order": {"agree": 0, "disagree": 0, "too_close_to_tell": 3}, "mean_difference": 0.0933, "mean_absolute_difference_as_percent_of_the_mean_size": 0.0, "mean_absolute_difference_in_changes_between_members_as_percent_of_their_mean_size": null}, "PBEsol against r²SCAN": {"on_each_member's_sign": {"agree": 3, "disagree": 0}, "on_each_pair's_order": {"agree": 0, "disagree": 0, "too_close_to_tell": 3}, "mean_difference": 0.153, "mean_absolute_difference_as_percent_of_the_mean_size": 0.1, "mean_absolute_difference_in_changes_between_members_as_percent_of_their_mean_size": null}}}, {"quantity": "shift from the substrate's own line, of a surface atom that the species has changed, in eV", "methods_and_checks": ["Plane-wave PAW DFT in VASP 6.6.1, as the difference of total energies with and without a core hole, corrected on a surface for the hole's periodic images. Each functional takes the same structure, which r²SCAN+rVV10 in our DFT code relaxed, mostly from a learned potential's proposal. Each element's binding energies are tied to one measured line, so the functionals' agreement on their size shows little, and it's their changes between members that test them. The runs have a frozen core, and on our test molecules r²SCAN's 2p shifts of Al, Si, P and S were on average 6 to 7% larger than all-electron PySCF's, by up to 0.6 eV, and some metals' were off by as large a share or more. A small shift whose initial- and final-state parts nearly cancel can be off by a larger one. A member with unlike atoms of an element gives the sort that its note names. Unless the quantity names an element, that atom can be of another element from one member to the next, as the one that binds comes first. Outside metals each face has its own zero, its vacuum level, so a change of binding energy between faces includes that of their potentials, and spectra wouldn't show it as it stands. Members can differ in their site and coverage, and their own records have the known errors."], "members": [{"member": "Hf", "note": "4f7/2 of surface Pt bonded to 9 Pt, and to Cl of the species; its own record has a doubt; its sort is unchecked against measurements", "r²SCAN": -0.11, "RPBE": -0.14, "PBEsol": -0.14}, {"member": "Si", "note": "4f7/2 of surface Pt bonded to 9 Pt, and to Si of the species; its own record has a doubt; its sort is unchecked against measurements", "r²SCAN": 0.74, "RPBE": 0.64, "PBEsol": 0.59}, {"member": "Ti", "note": "4f7/2 of surface Pt bonded to 9 Pt, and to Ti of the species; its own record has a doubt; its sort is unchecked against measurements", "r²SCAN": 0.56, "RPBE": 0.48, "PBEsol": 0.44}], "agreement": {"margin": 0.1, "all methods": {"on_each_member's_sign": {"agree": 3, "disagree": 0}, "on_each_pair's_order": {"agree": 3, "disagree": 0}}, "RPBE against r²SCAN": {"on_each_member's_sign": {"agree": 3, "disagree": 0}, "on_each_pair's_order": {"agree": 3, "disagree": 0}, "mean_difference": -0.07, "mean_absolute_difference_as_percent_of_the_mean_size": 14.9, "mean_absolute_difference_in_changes_between_members_as_percent_of_their_mean_size": 8.2}, "PBEsol against r²SCAN": {"on_each_member's_sign": {"agree": 3, "disagree": 0}, "on_each_pair's_order": {"agree": 3, "disagree": 0}, "mean_difference": -0.1, "mean_absolute_difference_as_percent_of_the_mean_size": 21.3, "mean_absolute_difference_in_changes_between_members_as_percent_of_their_mean_size": 14.1}}}]}